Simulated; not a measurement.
{"material": "amorphous Sr₀.₆La₀.₄O₁.₂ on 4H-SiC", "family": "amorphous insulators on GaN and silicon carbide", "design": {"channel": "4H-SiC", "host": "Sr", "guest": "La", "share": 0.4, "nitrogen": 0}, "what": "one periodic stack of amorphous Sr₀.₆La₀.₄O₁.₂ and 4H-SiC(0001), with two interfaces", "formula": "La16Sr24C120H24O60Si120", "method": "Quenched from the melt with the learned potential PET-MAD, and partly relaxed in r²SCAN with the channel's inner planes held. The barriers use this stack's line-up, HSE06 edges for the channel, and dielectric-dependent PBE0 edges for the vibrating glass. The channel is two mirrored halves, whose backs are capped with hydrogen and face each other across a gap.", "check_against_measurements": {"summary": "Barriers for holes were compared with 18 photoemission values from three groups, mostly of simple oxides on GaN. A change of insulator within one group's values was 0.63 eV off, against 1.03 eV for predicting no change, but among the metal oxides alone it was hardly better than predicting no change. Barriers for electrons failed the same check (1.6 eV off, no better than no change), and oxynitrides, the interface's own dipole and the other properties are unchecked.", "properties": {"barrier for holes": {"bar": "missed, with an error in a change of 0.63 eV, where 0.5 was allowed and predicting no change gives 1.03", "least_change_taken_as_resolved": "0.65 eV"}}, "failed": {"barrier for electrons": "an error in a change of 1.63 eV, against a bar of 0.50 and 1.60 for predicting no change"}}, "known_limit": "Against 12 measured cases on GaN and SiC, ten of this method's conduction edges were within about 0.8 eV, as often high as low. MgO's was about 3 eV too low, and that of an oxide of Al and Ti 1.5 eV too high. So a change in the barrier for electrons between insulators was no better than predicting none.", "caveats": ["By our own rule, a cell is partly crystallised if its cations' strongest Bragg peak is over half a perfect crystal's. Glassy ones have 0.15 to 0.4 of it, and some lie between.", "The hybrid's gaps of these glasses can miss those of real films by about 2 eV either way. Silica's is 9.9 eV against a measured 8.9 (Afanas'ev and Stesmans, 2000), and MgO's barriers on GaN are 2.3 eV for holes and 0.1 for electrons, against a measured 1.2 and 2.8 (Supardan and colleagues, 2019)."], "quench_ps": 13.8, "partly_crystallised": false, "strongest_bragg_peak_of_the_cations": 0.48, "barriers_ev": {"electrons": -0.242, "holes": 1.558}, "r2scan_gap_at_one_k_point_ev": 1.85, "largest_force_left_ev_angstrom": 0.321, "structure_from_learned_potential": {"lattice_angstrom": [[9.228, 5.328, 0.0], [-9.228, 5.328, 0.0], [0.0, 0.0, 48.984]], "sites_fractional": [["Si", 0.0052, 0.5067, 0.5585], ["Si", 0.1681, 0.8351, 0.5602], ["Si", 0.9965, 0.006, 0.5592], ["Si", 0.1706, 0.3336, 0.5479], ["Si", 0.3315, 0.664, 0.5604], ["Si", 0.33, 0.163, 0.5603], ["Si", 0.5008, 0.496, 0.5618], ["Si", 0.6647, 0.8365, 0.5603], ["Si", 0.5015, 0.0034, 0.5611], ["Si", 0.673, 0.3367, 0.5619], ["Si", 0.8349, 0.6735, 0.562], ["Si", 0.8402, 0.1733, 0.5593], ["C", 0.17, 0.6702, 0.5462], ["C", 0.3344, 0.0007, 0.5469], ["C", 0.1668, 0.1649, 0.5451], ["C", 0.3383, 0.5015, 0.5464], ["C", 0.4973, 0.8332, 0.5475], ["C", 0.5011, 0.3314, 0.5482], ["C", 0.6653, 0.667, 0.5482], ["C", 0.8307, 0.0023, 0.5463], ["C", 0.6705, 0.1699, 0.5476], ["C", 0.8361, 0.5054, 0.5477], ["C", 0.0007, 0.838, 0.5477], ["C", 0.0044, 0.3383, 0.545], ["Si", 0.1675, 0.6682, 0.5081], ["Si", 0.334, 0.0001, 0.5085], ["Si", 0.1667, 0.1649, 0.5066], ["Si", 0.3359, 0.5018, 0.5072], ["Si", 0.4992, 0.8337, 0.5087], ["Si", 0.5009, 0.333, 0.509], ["Si", 0.6667, 0.6664, 0.509], ["Si", 0.8319, 0.9995, 0.508], ["Si", 0.6666, 0.1669, 0.5088], ["Si", 0.8333, 0.5015, 0.5088], ["Si", 0.9995, 0.8335, 0.5087], ["Si", 0.9993, 0.3341, 0.5066], ["C", 0.1667, 0.5, 0.4953], ["C", 0.3333, 0.8333, 0.4953], ["C", 0.1667, 1.0, 0.4953], ["C", 0.3333, 0.3333, 0.4953], ["C", 0.5, 0.6667, 0.4953], ["C", 0.5, 0.1667, 0.4953], ["C", 0.6667, 0.5, 0.4953], ["C", 0.8333, 0.8333, 0.4953], ["C", 0.6667, 1.0, 0.4953], ["C", 0.8333, 0.3333, 0.4953], ["C", 0.0, 0.6667, 0.4953], ["C", 0.0, 0.1667, 0.4953], ["Si", 0.1667, 0.5, 0.4567], ["Si", 0.3333, 0.8333, 0.4567], ["Si", 0.1667, 1.0, 0.4567], ["Si", 0.3333, 0.3333, 0.4567], ["Si", 0.5, 0.6667, 0.4567], ["Si", 0.5, 0.1667, 0.4567], ["Si", 0.6667, 0.5, 0.4567], ["Si", 0.8333, 0.8333, 0.4567], ["Si", 0.6667, 1.0, 0.4567], ["Si", 0.8333, 0.3333, 0.4567], ["Si", 0.0, 0.6667, 0.4567], ["Si", 0.0, 0.1667, 0.4567], ["C", 0.1667, 0.6667, 0.4438], ["C", 0.3333, 0.0, 0.4438], ["C", 0.1667, 0.1667, 0.4438], ["C", 0.3333, 0.5, 0.4438], ["C", 0.5, 0.8333, 0.4438], ["C", 0.5, 0.3333, 0.4438], ["C", 0.6667, 0.6667, 0.4438], ["C", 0.8333, 0.0, 0.4438], ["C", 0.6667, 0.1667, 0.4438], ["C", 0.8333, 0.5, 0.4438], ["C", 0.0, 0.8333, 0.4438], ["C", 0.0, 0.3333, 0.4438], ["Si", 0.1667, 0.6667, 0.4052], ["Si", 0.3333, 0.0, 0.4052], ["Si", 0.1667, 0.1667, 0.4052], ["Si", 0.3333, 0.5, 0.4052], ["Si", 0.5, 0.8333, 0.4052], ["Si", 0.5, 0.3333, 0.4052], ["Si", 0.6667, 0.6667, 0.4052], ["Si", 0.8333, 0.0, 0.4052], ["Si", 0.6667, 0.1667, 0.4052], ["Si", 0.8333, 0.5, 0.4052], ["Si", 0.0, 0.8333, 0.4052], ["Si", 0.0, 0.3333, 0.4052], ["C", 1.0, 0.5, 0.3925], ["C", 0.1667, 0.8333, 0.3925], ["C", 0.0, 0.0, 0.3925], ["C", 0.1667, 0.3333, 0.3925], ["C", 0.3333, 0.6667, 0.3925], ["C", 0.3333, 0.1667, 0.3925], ["C", 0.5, 0.5, 0.3925], ["C", 0.6667, 0.8333, 0.3925], ["C", 0.5, 1.0, 0.3925], ["C", 0.6667, 0.3333, 0.3925], ["C", 0.8333, 0.6667, 0.3925], ["C", 0.8333, 0.1667, 0.3925], ["Si", 1.0, 0.5, 0.3538], ["Si", 0.1667, 0.8333, 0.3538], ["Si", 0.0, 0.0, 0.3538], ["Si", 0.1667, 0.3333, 0.3538], ["Si", 0.3333, 0.6667, 0.3538], ["Si", 0.3333, 0.1667, 0.3538], ["Si", 0.5, 0.5, 0.3538], ["Si", 0.6667, 0.8333, 0.3538], ["Si", 0.5, 1.0, 0.3538], ["Si", 0.6667, 0.3333, 0.3538], ["Si", 0.8333, 0.6667, 0.3538], ["Si", 0.8333, 0.1667, 0.3538], ["C", 0.1667, 0.6667, 0.341], ["C", 0.3333, 0.0, 0.341], ["C", 0.1667, 0.1667, 0.341], ["C", 0.3333, 0.5, 0.341], ["C", 0.5, 0.8333, 0.341], ["C", 0.5, 0.3333, 0.341], ["C", 0.6667, 0.6667, 0.341], ["C", 0.8333, 0.0, 0.341], ["C", 0.6667, 0.1667, 0.341], ["C", 0.8333, 0.5, 0.341], ["C", 0.0, 0.8333, 0.341], ["C", 0.0, 0.3333, 0.341], ["H", 0.1667, 0.6667, 0.3191], ["H", 0.3333, 0.0, 0.3191], ["H", 0.1667, 0.1667, 0.3191], ["H", 0.3333, 0.5, 0.3191], ["H", 0.5, 0.8333, 0.3191], ["H", 0.5, 0.3333, 0.3191], ["H", 0.6667, 0.6667, 0.3191], ["H", 0.8333, 0.0, 0.3191], ["H", 0.6667, 0.1667, 0.3191], ["H", 0.8333, 0.5, 0.3191], ["H", 0.0, 0.8333, 0.3191], ["H", 0.0, 0.3333, 0.3191], ["Si", 0.9997, 0.503, 0.9988], ["Si", 0.1646, 0.8349, 0.9994], ["Si", 0.9995, 1.0, 0.9985], ["Si", 0.1633, 0.3347, 0.0], ["Si", 0.3321, 0.6788, 0.9992], ["Si", 0.3359, 0.1707, 0.9997], ["Si", 0.494, 0.5017, 0.9988], ["Si", 0.6624, 0.8311, 0.999], ["Si", 0.5029, 0.0013, 0.0111], ["Si", 0.6647, 0.3313, 0.9978], ["Si", 0.8264, 0.6655, 0.9978], ["Si", 0.8307, 0.1595, 0.9996], ["C", 0.1639, 0.6696, 0.0128], ["C", 0.3333, 0.0015, 0.0132], ["C", 0.1673, 0.1674, 0.0122], ["C", 0.3294, 0.5058, 0.012], ["C", 0.5001, 0.8334, 0.0146], ["C", 0.5007, 0.3355, 0.012], ["C", 0.6628, 0.6657, 0.0123], ["C", 0.8323, 0.9966, 0.0127], ["C", 0.6695, 0.1699, 0.0134], ["C", 0.8302, 0.4993, 0.0112], ["C", 0.9974, 0.8325, 0.0117], ["C", 0.9952, 0.3324, 0.0122], ["Si", 0.1654, 0.6664, 0.0512], ["Si", 0.332, 0.0001, 0.0524], ["Si", 0.1668, 0.167, 0.051], ["Si", 0.3325, 0.5012, 0.0508], ["Si", 0.5001, 0.8318, 0.0528], ["Si", 0.5005, 0.3346, 0.0508], ["Si", 0.6665, 0.6664, 0.0508], ["Si", 0.8338, 0.9991, 0.051], ["Si", 0.6687, 0.1688, 0.0524], ["Si", 0.8325, 0.5002, 0.0504], ["Si", 0.9987, 0.8325, 0.0507], ["Si", 0.9993, 0.3333, 0.0509], ["C", 0.1667, 0.5, 0.0641], ["C", 0.3333, 0.8333, 0.0641], ["C", 0.1667, 1.0, 0.0641], ["C", 0.3333, 0.3333, 0.0641], ["C", 0.5, 0.6667, 0.0641], ["C", 0.5, 0.1667, 0.0641], ["C", 0.6667, 0.5, 0.0641], ["C", 0.8333, 0.8333, 0.0641], ["C", 0.6667, 1.0, 0.0641], ["C", 0.8333, 0.3333, 0.0641], ["C", 0.0, 0.6667, 0.0641], ["C", 0.0, 0.1667, 0.0641], ["Si", 0.1667, 0.5, 0.1028], ["Si", 0.3333, 0.8333, 0.1028], ["Si", 0.1667, 1.0, 0.1028], ["Si", 0.3333, 0.3333, 0.1028], ["Si", 0.5, 0.6667, 0.1028], ["Si", 0.5, 0.1667, 0.1028], ["Si", 0.6667, 0.5, 0.1028], ["Si", 0.8333, 0.8333, 0.1028], ["Si", 0.6667, 1.0, 0.1028], ["Si", 0.8333, 0.3333, 0.1028], ["Si", 0.0, 0.6667, 0.1028], ["Si", 0.0, 0.1667, 0.1028], ["C", 0.1667, 0.6667, 0.1157], ["C", 0.3333, 0.0, 0.1157], ["C", 0.1667, 0.1667, 0.1157], ["C", 0.3333, 0.5, 0.1157], ["C", 0.5, 0.8333, 0.1157], ["C", 0.5, 0.3333, 0.1157], ["C", 0.6667, 0.6667, 0.1157], ["C", 0.8333, 0.0, 0.1157], ["C", 0.6667, 0.1667, 0.1157], ["C", 0.8333, 0.5, 0.1157], ["C", 0.0, 0.8333, 0.1157], ["C", 0.0, 0.3333, 0.1157], ["Si", 0.1667, 0.6667, 0.1542], ["Si", 0.3333, 0.0, 0.1542], ["Si", 0.1667, 0.1667, 0.1542], ["Si", 0.3333, 0.5, 0.1542], ["Si", 0.5, 0.8333, 0.1542], ["Si", 0.5, 0.3333, 0.1542], ["Si", 0.6667, 0.6667, 0.1542], ["Si", 0.8333, 0.0, 0.1542], ["Si", 0.6667, 0.1667, 0.1542], ["Si", 0.8333, 0.5, 0.1542], ["Si", 0.0, 0.8333, 0.1542], ["Si", 0.0, 0.3333, 0.1542], ["C", 1.0, 0.5, 0.1669], ["C", 0.1667, 0.8333, 0.1669], ["C", 0.0, 0.0, 0.1669], ["C", 0.1667, 0.3333, 0.1669], ["C", 0.3333, 0.6667, 0.1669], ["C", 0.3333, 0.1667, 0.1669], ["C", 0.5, 0.5, 0.1669], ["C", 0.6667, 0.8333, 0.1669], ["C", 0.5, 1.0, 0.1669], ["C", 0.6667, 0.3333, 0.1669], ["C", 0.8333, 0.6667, 0.1669], ["C", 0.8333, 0.1667, 0.1669], ["Si", 1.0, 0.5, 0.2056], ["Si", 0.1667, 0.8333, 0.2056], ["Si", 0.0, 0.0, 0.2056], ["Si", 0.1667, 0.3333, 0.2056], ["Si", 0.3333, 0.6667, 0.2056], ["Si", 0.3333, 0.1667, 0.2056], ["Si", 0.5, 0.5, 0.2056], ["Si", 0.6667, 0.8333, 0.2056], ["Si", 0.5, 1.0, 0.2056], ["Si", 0.6667, 0.3333, 0.2056], ["Si", 0.8333, 0.6667, 0.2056], ["Si", 0.8333, 0.1667, 0.2056], ["C", 0.1667, 0.6667, 0.2185], ["C", 0.3333, 0.0, 0.2185], ["C", 0.1667, 0.1667, 0.2185], ["C", 0.3333, 0.5, 0.2185], ["C", 0.5, 0.8333, 0.2185], ["C", 0.5, 0.3333, 0.2185], ["C", 0.6667, 0.6667, 0.2185], ["C", 0.8333, 0.0, 0.2185], ["C", 0.6667, 0.1667, 0.2185], ["C", 0.8333, 0.5, 0.2185], ["C", 0.0, 0.8333, 0.2185], ["C", 0.0, 0.3333, 0.2185], ["H", 0.1667, 0.6667, 0.2403], ["H", 0.3333, 0.0, 0.2403], ["H", 0.1667, 0.1667, 0.2403], ["H", 0.3333, 0.5, 0.2403], ["H", 0.5, 0.8333, 0.2403], ["H", 0.5, 0.3333, 0.2403], ["H", 0.6667, 0.6667, 0.2403], ["H", 0.8333, 0.0, 0.2403], ["H", 0.6667, 0.1667, 0.2403], ["H", 0.8333, 0.5, 0.2403], ["H", 0.0, 0.8333, 0.2403], ["H", 0.0, 0.3333, 0.2403], ["Sr", 0.4462, 0.5578, 0.8715], ["Sr", 0.0605, 0.1767, 0.6807], ["O", 0.8388, 0.4793, 0.909], ["Sr", 0.0029, 0.6972, 0.9364], ["O", 0.4121, 0.9019, 0.7155], ["Sr", 0.1851, 0.7586, 0.8337], ["La", 0.4268, 0.9988, 0.9511], ["O", 0.1258, 0.6024, 0.7269], ["O", 0.6586, 0.3048, 0.9647], ["O", 0.5484, 0.0853, 0.6576], ["O", 0.7646, 0.0957, 0.9036], ["O", 0.0383, 0.3824, 0.6481], ["O", 0.4887, 0.4858, 0.5951], ["Sr", 0.8817, 0.5292, 0.624], ["O", 0.1542, 0.3299, 0.9669], ["O", 0.2333, 0.3931, 0.7054], ["Sr", 0.2997, 0.1576, 0.8741], ["O", 0.4778, 0.2502, 0.7075], ["La", 0.1859, 0.1854, 0.9354], ["O", 0.1672, 0.8294, 0.5934], ["La", 0.5858, 0.0651, 0.8739], ["O", 0.4512, 0.6883, 0.6559], ["O", 0.0362, 0.0327, 0.8971], ["Sr", 0.7144, 0.0546, 0.6222], ["O", 0.0087, 0.5141, 0.9654], ["La", 0.0407, 0.3772, 0.7444], ["O", 0.4113, 0.0387, 0.908], ["O", 0.637, 0.8254, 0.9669], ["O", 0.988, 0.1556, 0.7749], ["O", 0.0884, 0.348, 0.9123], ["Sr", 0.3411, 0.815, 0.6236], ["Sr", 0.3063, 0.2518, 0.7419], ["O", 0.8999, 0.4087, 0.7781], ["O", 0.5182, 0.6175, 0.8238], ["O", 0.3272, 0.8335, 0.7924], ["O", 0.8253, 0.905, 0.6528], ["O", 0.8115, 0.1382, 0.9668], ["O", 0.5044, 0.0085, 0.5943], ["La", 0.7582, 0.4613, 0.8654], ["La", 0.3503, 0.412, 0.8052], ["O", 0.6145, 0.8699, 0.7631], ["La", 0.8648, 0.2276, 0.8086], ["O", 0.8615, 0.015, 0.8332], ["La", 0.8777, 0.3157, 0.9347], ["Sr", 0.8046, 0.9362, 0.9344], ["O", 0.3449, 0.1573, 0.9663], ["O", 0.8425, 0.293, 0.8537], ["Sr", 0.8848, 0.7664, 0.6847], ["Sr", 0.6, 0.0758, 0.7473], ["O", 0.0217, 0.5005, 0.5913], ["La", 0.9997, 0.2183, 0.8736], ["La", 0.6313, 0.678, 0.6261], ["O", 0.3422, 0.7226, 0.9671], ["Sr", 0.696, 0.2857, 0.6864], ["O", 0.1956, 0.9877, 0.8348], ["La", 0.09, 0.9541, 0.6226], ["La", 0.4236, 0.1156, 0.8075], ["Sr", 0.1946, 0.5895, 0.6804], ["Sr", 0.7818, 0.5495, 0.79], ["La", 0.1229, 0.3748, 0.6083], ["O", 0.1331, 0.792, 0.6577], ["Sr", 0.8775, 0.8356, 0.8628], ["O", 0.4756, 0.4937, 0.9662], ["O", 0.276, 0.4599, 0.7655], ["O", 0.0041, 0.0041, 0.9652], ["O", 0.8359, 0.6853, 0.5956], ["O", 0.3776, 0.366, 0.9082], ["O", 0.2253, 0.3259, 0.8476], ["O", 0.9074, 0.6489, 0.8364], ["Sr", 0.4062, 0.6858, 0.7399], ["O", 0.511, 0.3477, 0.787], ["O", 0.6625, 0.8458, 0.5936], ["Sr", 0.4906, 0.4884, 0.6888], ["O", 0.8171, 0.6626, 0.9645], ["O", 0.3165, 0.631, 0.5931], ["O", 0.6862, 0.3441, 0.5949], ["O", 0.6883, 0.6327, 0.886], ["Sr", 0.307, 0.531, 0.9396], ["Sr", 0.483, 0.2543, 0.6246], ["O", 0.6911, 0.5131, 0.6572], ["O", 0.8794, 0.206, 0.5915], ["O", 0.532, 0.2376, 0.8525], ["O", 0.9999, 0.0374, 0.5915], ["O", 0.2428, 0.0673, 0.7751], ["O", 0.1863, 0.8583, 0.9663], ["O", 0.9295, 0.7956, 0.7722], ["O", 0.6591, 0.7253, 0.7094], ["La", 0.0328, 0.9924, 0.8012], ["O", 0.8064, 0.16, 0.714], ["Sr", 0.6133, 0.9006, 0.685], ["Sr", 0.8384, 0.9235, 0.7424], ["Sr", 0.6178, 0.469, 0.9328], ["O", 0.2384, 0.1398, 0.6527], ["O", 0.2995, 0.1474, 0.5928], ["Sr", 0.1624, 0.8216, 0.7529], ["La", 0.3095, 0.0157, 0.6867], ["La", 0.5466, 0.8412, 0.8085], ["O", 0.4416, 0.8466, 0.8525], ["O", 0.0886, 0.9879, 0.7093], ["O", 0.6277, 0.0964, 0.7994]]}, "structure_after_r2scan": {"lattice_angstrom": [[9.228, 5.328, 0.0], [-9.228, 5.328, 0.0], [0.0, 0.0, 48.984]], "sites_fractional": [["Si", 0.0054, 0.5047, 0.5587], ["Si", 0.1693, 0.8334, 0.5601], ["Si", 0.9964, 0.007, 0.5595], ["Si", 0.1698, 0.3329, 0.5477], ["Si", 0.3308, 0.6616, 0.5602], ["Si", 0.3294, 0.1621, 0.56], ["Si", 0.499, 0.4932, 0.5611], ["Si", 0.6634, 0.8325, 0.5605], ["Si", 0.5014, 0.002, 0.5614], ["Si", 0.6703, 0.3347, 0.5614], ["Si", 0.8351, 0.671, 0.562], ["Si", 0.8365, 0.1708, 0.5591], ["C", 0.1692, 0.6683, 0.5461], ["C", 0.3347, 0.9997, 0.547], ["C", 0.1663, 0.1649, 0.545], ["C", 0.3374, 0.5001, 0.5459], ["C", 0.4974, 0.8319, 0.5478], ["C", 0.4999, 0.3298, 0.5477], ["C", 0.6655, 0.665, 0.5483], ["C", 0.8294, 0.0001, 0.5466], ["C", 0.6685, 0.1683, 0.5473], ["C", 0.836, 0.5035, 0.5479], ["C", 0.0011, 0.8378, 0.5482], ["C", 0.0029, 0.336, 0.5451], ["Si", 0.1674, 0.6681, 0.5081], ["Si", 0.3344, 0.9999, 0.5086], ["Si", 0.1667, 0.1648, 0.5065], ["Si", 0.3356, 0.5014, 0.5069], ["Si", 0.499, 0.8335, 0.5089], ["Si", 0.5008, 0.3324, 0.5089], ["Si", 0.6668, 0.666, 0.5091], ["Si", 0.8313, 0.9988, 0.5083], ["Si", 0.6661, 0.1661, 0.5087], ["Si", 0.8336, 0.5014, 0.5089], ["Si", 0.9995, 0.8336, 0.509], ["Si", 0.9991, 0.3336, 0.5065], ["C", 0.1667, 0.5, 0.4953], ["C", 0.3333, 0.8333, 0.4953], ["C", 0.1667, 1.0, 0.4953], ["C", 0.3333, 0.3333, 0.4953], ["C", 0.5, 0.6667, 0.4953], ["C", 0.5, 0.1667, 0.4953], ["C", 0.6667, 0.5, 0.4953], ["C", 0.8333, 0.8333, 0.4953], ["C", 0.6667, 1.0, 0.4953], ["C", 0.8333, 0.3333, 0.4953], ["C", 0.0, 0.6667, 0.4953], ["C", 0.0, 0.1667, 0.4953], ["Si", 0.1667, 0.5, 0.4567], ["Si", 0.3333, 0.8333, 0.4567], ["Si", 0.1667, 1.0, 0.4567], ["Si", 0.3333, 0.3333, 0.4567], ["Si", 0.5, 0.6667, 0.4567], ["Si", 0.5, 0.1667, 0.4567], ["Si", 0.6667, 0.5, 0.4567], ["Si", 0.8333, 0.8333, 0.4567], ["Si", 0.6667, 1.0, 0.4567], ["Si", 0.8333, 0.3333, 0.4567], ["Si", 0.0, 0.6667, 0.4567], ["Si", 0.0, 0.1667, 0.4567], ["C", 0.1667, 0.6667, 0.4438], ["C", 0.3333, 0.0, 0.4438], ["C", 0.1667, 0.1667, 0.4438], ["C", 0.3333, 0.5, 0.4438], ["C", 0.5, 0.8333, 0.4438], ["C", 0.5, 0.3333, 0.4438], ["C", 0.6667, 0.6667, 0.4438], ["C", 0.8333, 0.0, 0.4438], ["C", 0.6667, 0.1667, 0.4438], ["C", 0.8333, 0.5, 0.4438], ["C", 0.0, 0.8333, 0.4438], ["C", 0.0, 0.3333, 0.4438], ["Si", 0.1667, 0.6667, 0.4052], ["Si", 0.3333, 0.0, 0.4052], ["Si", 0.1667, 0.1667, 0.4052], ["Si", 0.3333, 0.5, 0.4052], ["Si", 0.5, 0.8333, 0.4052], ["Si", 0.5, 0.3333, 0.4052], ["Si", 0.6667, 0.6667, 0.4052], ["Si", 0.8333, 0.0, 0.4052], ["Si", 0.6667, 0.1667, 0.4052], ["Si", 0.8333, 0.5, 0.4052], ["Si", 0.0, 0.8333, 0.4052], ["Si", 0.0, 0.3333, 0.4052], ["C", 1.0, 0.5, 0.3925], ["C", 0.1667, 0.8333, 0.3925], ["C", 0.0, 0.0, 0.3925], ["C", 0.1667, 0.3333, 0.3925], ["C", 0.3333, 0.6667, 0.3925], ["C", 0.3333, 0.1667, 0.3925], ["C", 0.5, 0.5, 0.3925], ["C", 0.6667, 0.8333, 0.3925], ["C", 0.5, 1.0, 0.3925], ["C", 0.6667, 0.3333, 0.3925], ["C", 0.8333, 0.6667, 0.3925], ["C", 0.8333, 0.1667, 0.3925], ["Si", 1.0, 0.5, 0.3538], ["Si", 0.1667, 0.8333, 0.3538], ["Si", 0.0, 0.0, 0.3538], ["Si", 0.1667, 0.3333, 0.3538], ["Si", 0.3333, 0.6667, 0.3538], ["Si", 0.3333, 0.1667, 0.3538], ["Si", 0.5, 0.5, 0.3538], ["Si", 0.6667, 0.8333, 0.3538], ["Si", 0.5, 1.0, 0.3538], ["Si", 0.6667, 0.3333, 0.3538], ["Si", 0.8333, 0.6667, 0.3538], ["Si", 0.8333, 0.1667, 0.3538], ["C", 0.1667, 0.6667, 0.341], ["C", 0.3333, 0.0, 0.341], ["C", 0.1667, 0.1667, 0.341], ["C", 0.3333, 0.5, 0.341], ["C", 0.5, 0.8333, 0.341], ["C", 0.5, 0.3333, 0.341], ["C", 0.6667, 0.6667, 0.341], ["C", 0.8333, 0.0, 0.341], ["C", 0.6667, 0.1667, 0.341], ["C", 0.8333, 0.5, 0.341], ["C", 0.0, 0.8333, 0.341], ["C", 0.0, 0.3333, 0.341], ["H", 0.1667, 0.6667, 0.3191], ["H", 0.3333, 0.0, 0.3191], ["H", 0.1667, 0.1667, 0.3191], ["H", 0.3333, 0.5, 0.3191], ["H", 0.5, 0.8333, 0.3191], ["H", 0.5, 0.3333, 0.3191], ["H", 0.6667, 0.6667, 0.3191], ["H", 0.8333, 0.0, 0.3191], ["H", 0.6667, 0.1667, 0.3191], ["H", 0.8333, 0.5, 0.3191], ["H", 0.0, 0.8333, 0.3191], ["H", 0.0, 0.3333, 0.3191], ["Si", 1.0, 0.5014, 0.999], ["Si", 0.1657, 0.8333, 0.9997], ["Si", 0.0002, 0.9985, 0.9992], ["Si", 0.1631, 0.3325, 0.9994], ["Si", 0.3303, 0.6739, 0.9995], ["Si", 0.3392, 0.1682, 0.9997], ["Si", 0.4965, 0.4994, 0.9984], ["Si", 0.6612, 0.8315, 0.9991], ["Si", 0.5019, 0.0004, 0.012], ["Si", 0.6672, 0.3303, 0.998], ["Si", 0.8281, 0.6657, 0.9975], ["Si", 0.8303, 0.1578, 0.9997], ["C", 0.1639, 0.6673, 0.0131], ["C", 0.3327, 0.9997, 0.0139], ["C", 0.1691, 0.167, 0.0119], ["C", 0.3307, 0.5029, 0.0116], ["C", 0.4984, 0.8321, 0.0146], ["C", 0.5025, 0.3347, 0.012], ["C", 0.6634, 0.6657, 0.0118], ["C", 0.8323, 0.9954, 0.0128], ["C", 0.669, 0.1676, 0.0137], ["C", 0.8316, 0.4996, 0.0113], ["C", 0.9982, 0.8314, 0.0119], ["C", 0.996, 0.331, 0.0121], ["Si", 0.1651, 0.6658, 0.0512], ["Si", 0.3315, 0.9997, 0.0527], ["Si", 0.1673, 0.1673, 0.0507], ["Si", 0.3324, 0.5004, 0.0505], ["Si", 0.4997, 0.8313, 0.0529], ["Si", 0.5009, 0.3347, 0.0507], ["Si", 0.6668, 0.6664, 0.0505], ["Si", 0.8339, 0.9987, 0.051], ["Si", 0.6687, 0.1686, 0.0526], ["Si", 0.8326, 0.5004, 0.0503], ["Si", 0.9987, 0.8318, 0.0506], ["Si", 0.9995, 0.3328, 0.0508], ["C", 0.1667, 0.5, 0.0641], ["C", 0.3333, 0.8333, 0.0641], ["C", 0.1667, 1.0, 0.0641], ["C", 0.3333, 0.3333, 0.0641], ["C", 0.5, 0.6667, 0.0641], ["C", 0.5, 0.1667, 0.0641], ["C", 0.6667, 0.5, 0.0641], ["C", 0.8333, 0.8333, 0.0641], ["C", 0.6667, 1.0, 0.0641], ["C", 0.8333, 0.3333, 0.0641], ["C", 0.0, 0.6667, 0.0641], ["C", 0.0, 0.1667, 0.0641], ["Si", 0.1667, 0.5, 0.1028], ["Si", 0.3333, 0.8333, 0.1028], ["Si", 0.1667, 1.0, 0.1028], ["Si", 0.3333, 0.3333, 0.1028], ["Si", 0.5, 0.6667, 0.1028], ["Si", 0.5, 0.1667, 0.1028], ["Si", 0.6667, 0.5, 0.1028], ["Si", 0.8333, 0.8333, 0.1028], ["Si", 0.6667, 1.0, 0.1028], ["Si", 0.8333, 0.3333, 0.1028], ["Si", 0.0, 0.6667, 0.1028], ["Si", 0.0, 0.1667, 0.1028], ["C", 0.1667, 0.6667, 0.1157], ["C", 0.3333, 0.0, 0.1157], ["C", 0.1667, 0.1667, 0.1157], ["C", 0.3333, 0.5, 0.1157], ["C", 0.5, 0.8333, 0.1157], ["C", 0.5, 0.3333, 0.1157], ["C", 0.6667, 0.6667, 0.1157], ["C", 0.8333, 0.0, 0.1157], ["C", 0.6667, 0.1667, 0.1157], ["C", 0.8333, 0.5, 0.1157], ["C", 0.0, 0.8333, 0.1157], ["C", 0.0, 0.3333, 0.1157], ["Si", 0.1667, 0.6667, 0.1542], ["Si", 0.3333, 0.0, 0.1542], ["Si", 0.1667, 0.1667, 0.1542], ["Si", 0.3333, 0.5, 0.1542], ["Si", 0.5, 0.8333, 0.1542], ["Si", 0.5, 0.3333, 0.1542], ["Si", 0.6667, 0.6667, 0.1542], ["Si", 0.8333, 0.0, 0.1542], ["Si", 0.6667, 0.1667, 0.1542], ["Si", 0.8333, 0.5, 0.1542], ["Si", 0.0, 0.8333, 0.1542], ["Si", 0.0, 0.3333, 0.1542], ["C", 1.0, 0.5, 0.1669], ["C", 0.1667, 0.8333, 0.1669], ["C", 0.0, 0.0, 0.1669], ["C", 0.1667, 0.3333, 0.1669], ["C", 0.3333, 0.6667, 0.1669], ["C", 0.3333, 0.1667, 0.1669], ["C", 0.5, 0.5, 0.1669], ["C", 0.6667, 0.8333, 0.1669], ["C", 0.5, 1.0, 0.1669], ["C", 0.6667, 0.3333, 0.1669], ["C", 0.8333, 0.6667, 0.1669], ["C", 0.8333, 0.1667, 0.1669], ["Si", 1.0, 0.5, 0.2056], ["Si", 0.1667, 0.8333, 0.2056], ["Si", 0.0, 0.0, 0.2056], ["Si", 0.1667, 0.3333, 0.2056], ["Si", 0.3333, 0.6667, 0.2056], ["Si", 0.3333, 0.1667, 0.2056], ["Si", 0.5, 0.5, 0.2056], ["Si", 0.6667, 0.8333, 0.2056], ["Si", 0.5, 1.0, 0.2056], ["Si", 0.6667, 0.3333, 0.2056], ["Si", 0.8333, 0.6667, 0.2056], ["Si", 0.8333, 0.1667, 0.2056], ["C", 0.1667, 0.6667, 0.2185], ["C", 0.3333, 0.0, 0.2185], ["C", 0.1667, 0.1667, 0.2185], ["C", 0.3333, 0.5, 0.2185], ["C", 0.5, 0.8333, 0.2185], ["C", 0.5, 0.3333, 0.2185], ["C", 0.6667, 0.6667, 0.2185], ["C", 0.8333, 0.0, 0.2185], ["C", 0.6667, 0.1667, 0.2185], ["C", 0.8333, 0.5, 0.2185], ["C", 0.0, 0.8333, 0.2185], ["C", 0.0, 0.3333, 0.2185], ["H", 0.1667, 0.6667, 0.2403], ["H", 0.3333, 0.0, 0.2403], ["H", 0.1667, 0.1667, 0.2403], ["H", 0.3333, 0.5, 0.2403], ["H", 0.5, 0.8333, 0.2403], ["H", 0.5, 0.3333, 0.2403], ["H", 0.6667, 0.6667, 0.2403], ["H", 0.8333, 0.0, 0.2403], ["H", 0.6667, 0.1667, 0.2403], ["H", 0.8333, 0.5, 0.2403], ["H", 0.0, 0.8333, 0.2403], ["H", 0.0, 0.3333, 0.2403], ["Sr", 0.4287, 0.4874, 0.87], ["Sr", 0.0474, 0.1479, 0.6767], ["O", 0.8495, 0.4651, 0.9095], ["Sr", 0.0106, 0.6926, 0.9367], ["O", 0.4061, 0.8702, 0.7153], ["Sr", 0.1936, 0.7233, 0.828], ["La", 0.4396, 0.9756, 0.9524], ["O", 0.1115, 0.5736, 0.7269], ["O", 0.6692, 0.3046, 0.9653], ["O", 0.5429, 0.0549, 0.6578], ["O", 0.7906, 0.0812, 0.9048], ["O", 0.0331, 0.3494, 0.6476], ["O", 0.4837, 0.4798, 0.5943], ["Sr", 0.8736, 0.5106, 0.6232], ["O", 0.1545, 0.3288, 0.9659], ["O", 0.2073, 0.3529, 0.7037], ["Sr", 0.2955, 0.0972, 0.8762], ["O", 0.4674, 0.2236, 0.7069], ["La", 0.1942, 0.1718, 0.937], ["O", 0.171, 0.8252, 0.5933], ["La", 0.6027, 0.043, 0.8748], ["O", 0.4511, 0.6598, 0.6576], ["O", 0.0429, 0.9972, 0.899], ["Sr", 0.7211, 0.0376, 0.6226], ["O", 0.0105, 0.5109, 0.9657], ["La", 0.0325, 0.343, 0.7421], ["O", 0.4162, 0.9858, 0.9095], ["O", 0.631, 0.831, 0.967], ["O", 0.9825, 0.1228, 0.7743], ["O", 0.1139, 0.3469, 0.909], ["Sr", 0.3395, 0.8032, 0.6234], ["Sr", 0.2669, 0.2014, 0.7369], ["O", 0.9229, 0.3905, 0.7799], ["O", 0.4635, 0.582, 0.8233], ["O", 0.3267, 0.8173, 0.7851], ["O", 0.8431, 0.8946, 0.6516], ["O", 0.8105, 0.135, 0.9671], ["O", 0.5061, 0.0072, 0.5947], ["La", 0.7626, 0.4285, 0.8656], ["La", 0.3506, 0.3652, 0.802], ["O", 0.6135, 0.8326, 0.7641], ["La", 0.8786, 0.2059, 0.8084], ["O", 0.8372, 0.9569, 0.8322], ["La", 0.9037, 0.3114, 0.9353], ["Sr", 0.8098, 0.9111, 0.9356], ["O", 0.3543, 0.1515, 0.9667], ["O", 0.8451, 0.2552, 0.8544], ["Sr", 0.8919, 0.7417, 0.6831], ["Sr", 0.5928, 0.0367, 0.7487], ["O", 0.0235, 0.4953, 0.5914], ["La", 0.0062, 0.1848, 0.8749], ["La", 0.6244, 0.6559, 0.6255], ["O", 0.3394, 0.7117, 0.9671], ["Sr", 0.6869, 0.2589, 0.687], ["O", 0.1908, 0.942, 0.8355], ["La", 0.0748, 0.9328, 0.6213], ["La", 0.4352, 0.0814, 0.8102], ["Sr", 0.1937, 0.561, 0.6808], ["Sr", 0.8016, 0.5244, 0.791], ["La", 0.1181, 0.358, 0.6073], ["O", 0.1306, 0.7655, 0.6574], ["Sr", 0.8887, 0.7997, 0.8634], ["O", 0.4832, 0.4902, 0.9655], ["O", 0.2692, 0.4154, 0.7628], ["O", 0.0055, 0.0012, 0.966], ["O", 0.8379, 0.6802, 0.5958], ["O", 0.3822, 0.3177, 0.9075], ["O", 0.2134, 0.2628, 0.8442], ["O", 0.9145, 0.6126, 0.8367], ["Sr", 0.3692, 0.6699, 0.7499], ["O", 0.5462, 0.3352, 0.7962], ["O", 0.6592, 0.8336, 0.594], ["Sr", 0.4946, 0.4744, 0.6906], ["O", 0.8216, 0.6664, 0.9641], ["O", 0.3173, 0.6258, 0.5927], ["O", 0.679, 0.3414, 0.5944], ["O", 0.6804, 0.5954, 0.8827], ["Sr", 0.3203, 0.5293, 0.9394], ["Sr", 0.4789, 0.2198, 0.6239], ["O", 0.688, 0.4918, 0.6576], ["O", 0.8693, 0.202, 0.5915], ["O", 0.5356, 0.2029, 0.8564], ["O", 0.0016, 0.0438, 0.5919], ["O", 0.2601, 0.0772, 0.7789], ["O", 0.1903, 0.8547, 0.9668], ["O", 0.9404, 0.7777, 0.7743], ["O", 0.6838, 0.7086, 0.7079], ["La", 0.0446, 0.9754, 0.8032], ["O", 0.7982, 0.1375, 0.7143], ["Sr", 0.6068, 0.87, 0.6872], ["Sr", 0.835, 0.8852, 0.7435], ["Sr", 0.6224, 0.447, 0.933], ["O", 0.2299, 0.1031, 0.6527], ["O", 0.2966, 0.1464, 0.5924], ["Sr", 0.1544, 0.8096, 0.7495], ["La", 0.3076, 0.9853, 0.6851], ["La", 0.5859, 0.8246, 0.8111], ["O", 0.4519, 0.8684, 0.8448], ["O", 0.0963, 0.9573, 0.7125], ["O", 0.643, 0.0757, 0.798]]}, "definitions": "The barrier for holes is the channel's valence edge less the insulator's, and that for electrons is the insulator's conduction edge less the channel's. By our own rule, the glass's valence edge passes over one filled level for every 20 anions, which in oxides usually puts it 0.2 to 0.7 eV under the highest, and with nitrogen can put it further. Its conduction edge passes over up to as many empty levels that are spread over fewer than ten atoms.", "run_times": ["r²SCAN and HSE06 on the channel's crystal (8 atoms): 8 s on 16 vCPUs (Intel Xeon).", "melt, quench and vibrations of the glass with PET-MAD, 6 runs (99 atoms): 1,492 to 2,119 s each on 4 vCPUs (AMD EPYC).", "r²SCAN relaxation of the glass in the DFT code, 6 runs (99 atoms): 334 to 785 s each on 16 vCPUs (AMD EPYC, Intel Xeon).", "levels of the glass in the DFT code, once with HSE06 and twice with dielectric-dependent PBE0, 6 runs (99 atoms): 349 to 978 s each on 16 vCPUs (AMD EPYC, Intel Xeon).", "melt and quench of the insulator on the channel with PET-MAD, 10 runs (268 atoms): 1,048 to 1,860 s each on 16 vCPUs (AMD EPYC).", "r²SCAN relaxation of the stack in the DFT code, 10 runs (364 atoms): 319 to 863 s each on 16 vCPUs (Intel Xeon)."]}